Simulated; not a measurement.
{"formula": "EuPdGa3", "space_group": "Cmcm", "property": "orbital make-up of the electronic states", "method": {"name": "r²SCAN, with Löwdin's projections of the states", "program": "our DFT code", "known_error": "In our tests on 61 crystals, our DFT code and VASP agreed within 0.05 eV on a centre and 1 point on a share nine times in ten, but another choice of orbitals often changes a share by 10 to 60% of itself, and typically moves a centre by 0.1 eV, or by 0.3 for an early metal's d and 0.7 for a metal's p."}, "notes": ["Our DFT code projects the states on free atoms' orbitals, made orthogonal by Löwdin's method, and our own script averages over energy, so counts and shares are approximate.", "A shell's centre is the mean energy of the middle 80% of its filled states, over all its element's atoms, and its marks are the means around their 10% and 90% points. Its count includes its share of the bonds, so a formally empty shell has one too.", "Energies are from the Fermi level, and states are counted down to −12 eV, or −17 for Eu 5d, Ga 4s and Ga 4p. A shell may have gaps between its marks, so its centre is a mean and needn't be a level. Weight in a distant band can pull a mark far out, and the centre too.", "Densities of states are of both spins, and are converged to about 5%, except beside narrow peaks and in dips. Those at the Fermi level are averaged over about 0.1 eV, so beside a steep edge they take in its tail.", "The rest of the states lies in shells that aren't named, such as most elements' outer s, or in no orbital, as between the atoms. Most metals' empty p shells aren't projected on, so their neighbours' counts and shares take in part of that weight.", "The d shell of Eu is wide enough to take in part of the neighbours' states, so its weight in the filled states and at the Fermi level can be too high.", "These states are calculated without spin–orbit coupling, which would split Eu 4f.", "The remaining notes are on the crystal's structure and ground state.", "r²SCAN puts Eu's filled 4f levels too high, which narrows the gap of a compound of divalent Eu or closes it, and its volume can be 5% too small.", "r²SCAN can choose the wrong magnetic order in a metal."], "caution": "The crystal's structure or ground state is in some doubt; see the notes after the results.", "structure": {"cell": {"a": 6.381, "b": 10.347, "c": 5.882}, "sites": [["Eu", "4c", 0, 0.2331, 0.25], ["Pd", "4c", 0, 0.9026, 0.25], ["Ga", "4c", 0, 0.663, 0.25], ["Ga", "8e", 0.2833, 0, 0]], "relaxed_in": "r²SCAN", "starting_structure": "a calculated one from the Materials Project"}, "values": {"filled_shells": {"Eu 5d": {"electrons_per_atom": 1.7, "centre_eV": -2.92, "lower_mark_eV": -7.6, "upper_mark_eV": -0.4}, "Eu 4f": {"electrons_per_atom": 6.8, "centre_eV": -0.34, "lower_mark_eV": -0.5, "upper_mark_eV": -0.2}, "Pd 4d": {"electrons_per_atom": 9.2, "centre_eV": -3.47, "lower_mark_eV": -4.8, "upper_mark_eV": -2.2}, "Ga 4s": {"electrons_per_atom": 1.0, "centre_eV": -6.43, "lower_mark_eV": -9.8, "upper_mark_eV": -2.1}, "Ga 4p": {"electrons_per_atom": 2.0, "centre_eV": -3.14, "lower_mark_eV": -7.7, "upper_mark_eV": -0.7}}, "states_at_the_fermi_level_per_eV_per_atom": 0.4, "mean_states_per_eV_per_atom_in_ranges_from_the_fermi_level": {"−1.5 to 0 eV": 1.34, "−0.3 to 0 eV": 1.9, "0 to 0.3 eV": 0.31, "0 to 1.5 eV": 0.33}, "shares_at_the_fermi_level_percent": {"Eu 4f": 40, "Ga 4p": 30, "Eu 5d": 16, "Pd 4d": 8, "Ga 4s": 4, "the rest": 3}, "states_at_the_fermi_level_per_eV_per_atom_of_its_element": {"Eu 5d": 0.31, "Eu 4f": 0.78, "Pd 4d": 0.15, "Ga 4s": 0.026, "Ga 4p": 0.2}}, "ground_state": {"method": "r²SCAN", "program": "our DFT code", "energy_above_hull_meV_per_atom": 0, "magnetic_order": "antiferromagnetic"}, "notes_on_the_results": {"notes": ["Within 1.5 eV of the Fermi level the density of states, per eV and atom and averaged over about 0.1 eV, is highest (5.06) at −0.35 eV. It stays above half of that from −0.47 to −0.18 eV. Within 1.5 eV of the Fermi level it is lowest (0.29) at +1.45 eV.", "The remaining notes are on the crystal's structure and ground state.", "Learned potentials relaxed some other structures of this formula and put them higher, and DFT didn't calculate them, so one may still be lower."]}, "run_times": {"this_property": ["Our DFT code, r²SCAN single point with density of states (10 atoms, 294 k-points, 1,584-point k-mesh for the density of states, spin-polarised): 2.6 min on 16 vCPUs (AMD EPYC)."]}}